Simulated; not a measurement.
{"formula": "Ba2HgZnO2Se2", "space_group": "P3m1", "property": "electric field gradients and quadrupole couplings", "method": {"name": "r²SCAN", "program": "dft", "known_error": "These runs use's own PAW data, which differ from the ground state's."}, "notes": ["The gradients are for atoms at rest. Vzz is the tensor's principal value of largest size. A coupling is the size of eQVzz/h, for the isotope's tabulated quadrupole moment Q (Stone, IAEA, INDC(NDS)-0833, 2021). A site's number counts its element's sites in the structure's order.", "Spin–orbit coupling is left out, which can move the gradients at and beside Hg. In our tests it moved some heavy elements' by next to nothing, and Bi's in Bi₂Se₃ by over half.", "We haven't compared a gradient at Hg with measurement, so the known error doesn't cover it.", "The remaining notes are on the crystal's structure and ground state.", "The gap of an oxide of Zn, Cd, In or tetravalent Sn in r²SCAN is often half the real one."], "structure": {"cell": {"a": 4.253, "c": 12.48}, "sites": [["Ba", "1a", 0, 0, 0], ["Ba", "1b", "1/3", "2/3", 0.4824], ["Hg", "1c", "2/3", "1/3", 0.7122], ["Zn", "1c", "2/3", "1/3", 0.2116], ["O", "1c", "2/3", "1/3", 0.0608], ["O", "1c", "2/3", "1/3", 0.5376], ["Se", "1a", 0, 0, 0.2792], ["Se", "1b", "1/3", "2/3", 0.7998]], "relaxed_in": "r²SCAN", "starting_structure": "a calculated one from the Open Quantum Materials Database"}, "values": {"sites": {"Ba1": {"Vzz_1e21_V_per_m2": 11.5, "asymmetry": 0.0, "isotope": "137Ba", "quadrupole_coupling_size_MHz": 65.5, "highest_NQR_line_MHz": 32.7}, "Ba2": {"Vzz_1e21_V_per_m2": 15.9, "asymmetry": 0.0, "isotope": "137Ba", "quadrupole_coupling_size_MHz": 90.9, "highest_NQR_line_MHz": 45.4}, "Hg": {"Vzz_1e21_V_per_m2": -18.1, "asymmetry": 0.0, "Vzz_axis": "along c (towards a neighbouring O)", "isotope": "201Hg", "quadrupole_coupling_size_MHz": 169, "highest_NQR_line_MHz": 84.5}, "Zn": {"Vzz_1e21_V_per_m2": -8.26, "asymmetry": 0.0, "isotope": "67Zn", "quadrupole_coupling_size_MHz": 24.4, "highest_NQR_line_MHz": 7.31}, "O1": {"Vzz_1e21_V_per_m2": 5.76, "asymmetry": 0.0, "isotope": "17O", "quadrupole_coupling_size_MHz": 3.57, "highest_NQR_line_MHz": 1.07}, "O2": {"Vzz_1e21_V_per_m2": 10.3, "asymmetry": 0.0, "isotope": "17O", "quadrupole_coupling_size_MHz": 6.38, "highest_NQR_line_MHz": 1.91}, "Se1": {"Vzz_1e21_V_per_m2": -16.0, "asymmetry": 0.0}, "Se2": {"Vzz_1e21_V_per_m2": -10.9, "asymmetry": 0.0}}}, "ground_state": {"method": "r²SCAN", "program": "dft", "energy_above_hull_meV_per_atom": 64, "magnetic_order": "none"}, "run_times": {"this_property": ["r²SCAN single point with electric field gradients (8 atoms, 225 k-points): 21 s on 4 vCPUs (Intel Xeon)."]}}